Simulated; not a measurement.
{"formula": "Ca4Bi2O", "space_group": "I4/mmm", "property": "self-trapping of a carrier as a small polaron", "of": {"carrier": "hole"}, "method": {"name": "r²SCAN+rVV10 supercell at one k-point, searched from several distortions in PBEsol, with the carrier's self-interaction avoided by taking its energy from an orbital of the distorted, neutral cell and its forces from a run with a twentieth of it", "program": "VASP 6.6.1, with our DFT code for the permittivities", "known_error": "In 34 cases in oxides and halides, of which only three were free holes, it agreed with measurement on whether a carrier traps itself."}, "notes": ["A starting distortion around a single atom was calculated for Bi, Ca and O.", "The values leave out spin–orbit coupling.", "The remaining notes are on the crystal's structure and ground state.", "Without spin–orbit coupling, the gap in r²SCAN+rVV10 of a compound of Pb, Bi or Po can be far wider than the real one, as it is in PbTe and Bi₂Te₃.", "With spin–orbit coupling a gap in r²SCAN+rVV10 is usually too narrow, so it needn't be nearer the real one than the gap without."], "values": {"trapping_energy_eV": 0.0}, "structure": {"cell": {"a": 4.715, "c": 16.432}, "sites": [["Ca", "4c", 0, 0.5, 0], ["Ca", "4e", 0, 0, 0.1632], ["Bi", "4e", 0, 0, 0.3594], ["O", "2a", 0, 0, 0]], "relaxed_in": "r²SCAN+rVV10", "starting_structure": "a calculated one from the Materials Project"}, "ground_state": {"method": "r²SCAN+rVV10", "program": "our DFT code", "energy_above_hull_meV_per_atom": 0, "magnetic_order": "none"}, "notes_on_the_results": {"notes": ["The supercell has 49 atoms, and its images lie 10.5 Å apart. In that cell, at one mean-value k-point, away from Γ, VASP relaxed four starting distortions with PBEsol, in which none bound the hole, and then the likeliest of them with r²SCAN+rVV10. In r²SCAN+rVV10, at that k-point, the undistorted cell's highest filled orbital is 85% on Bi and 10% on Ca, counting only what lies within spheres about the atoms.", "No self-trapped hole was found. From the likeliest starting structure it spread too far to count as localised in both functionals, even when the forces that it exerts on the atoms were artificially increased. So the trapping energy is given as 0. A large polaron, wider than the cell, isn't ruled out."]}, "run_times": {"this_property": ["Our DFT code, r²SCAN single point, 2 runs (7 atoms): 5 s (75 k-points) and 6 s (243 k-points) on 4 vCPUs (AMD EPYC).", "Our DFT code, r²SCAN single point with band energies, 3 runs (7 atoms, 75 k-points): from 5 s (bands at 12 k-points) to 8 s (bands at 39 k-points) on 4 vCPUs (AMD EPYC), summing to 18 s.", "Our DFT code, r²SCAN DFPT Γ-point phonons, permittivity and Born charges with their ground state (7 atoms, 147 k-points, 1,176-point k-mesh for the density and further k-points of its own for the field's response): 82 s on 16 vCPUs (AMD EPYC).", "Our DFT code, r²SCAN DFPT Γ-point phonons with their ground state (7 atoms, 512 k-points): 41 s on 16 vCPUs (AMD EPYC).", "pydefect, finite-size charge corrections: 3 s on 4 vCPUs (AMD EPYC)."]}}